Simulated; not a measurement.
{"formula": "Cs2BeF4", "space_group": "Pnma", "property": "Seebeck coefficient against doping and temperature", "of": {"carriers": "electrons"}, "method": {"name": "Boltzmann equation at a constant relaxation time, on HSE06's bands with spin–orbit coupling, as our own script fitted them to its levels and r²SCAN's", "program": "The DFT code and BoltzTraP2 26.3.1", "known_error": "In our only tests with gaps over 1 eV in r²SCAN, on three oxides and TiCoSb, whose gaps reach 2.2 eV, it fell short of all 14 measured coefficients, typically by a third."}, "notes": ["BoltzTraP2 interpolated the bands from 74 k-points that symmetry leaves distinct, and misses further points near the edges by about 1 meV.", "Each mass is that of one parabolic band with as many electrons and the same conductivity or Seebeck coefficient.", "The values without an axis are for grains of all orientations side by side.", "While one sign of carrier conducts, the coefficient depends on how the relaxation time changes with energy, and not on its length. The second set of values has scattering in proportion to the density of states, which in doped crystals missed measurements by more, nearly always falling short, and sometimes had the wrong sign.", "The highest power factor is sought among the dopings of 10¹⁷ to 10²¹ per cm³ that give the coefficient the carriers' own sign, and leave the Fermi level within 0.5 eV of the gap.", "Doping only moves the Fermi level in the static crystal's bands, which is crude at 10²¹ per cm³. Phonon drag and polarons are left out, and whether the crystal can be so doped or so heated isn't calculated.", "The remaining notes are on the crystal's structure and ground state.", "The gap of a halide in r²SCAN is typically 25 to 35% too narrow, by our tests."], "caution": "Some of these results are doubtful; see the notes after them.", "values": {"net_doping_per_cm3": [1e+18, 1e+19, 1e+20, 1e+21], "seebeck_coefficient_microvolt_per_K": {"300 K": [-392, -202, -62, null], "600 K": [-482, -287, -116, null], "900 K": [-536, -339, -158, null]}, "seebeck_coefficient_with_scattering_by_density_of_states_microvolt_per_K": {"300 K": [-343, -160, -38, null], "600 K": [-433, -240, -79, null], "900 K": [-485, -289, -114, null]}, "seebeck_coefficient_by_axis_microvolt_per_K": {"a": {"300 K": [-392, -202, -62, null], "600 K": [-481, -286, -115, null], "900 K": [-534, -338, -156, null]}, "b": {"300 K": [-392, -202, -63, null], "600 K": [-482, -287, -116, null], "900 K": [-536, -339, -158, null]}, "c": {"300 K": [-392, -202, -61, null], "600 K": [-482, -287, -118, null], "900 K": [-537, -341, -160, null]}}, "conductivity_over_relaxation_time_1e18_per_ohm_m_s": {"300 K": [0.061, 0.61, 5.8, null], "600 K": [0.059, 0.59, 5.7, null], "900 K": [0.058, 0.57, 5.6, null]}, "conductivity_over_relaxation_time_by_axis_1e18_per_ohm_m_s": {"a": {"300 K": [0.058, 0.58, 5.5, null], "600 K": [0.057, 0.56, 5.4, null], "900 K": [0.055, 0.55, 5.3, null]}, "b": {"300 K": [0.063, 0.63, 6.0, null], "600 K": [0.061, 0.61, 5.9, null], "900 K": [0.06, 0.59, 5.8, null]}, "c": {"300 K": [0.062, 0.62, 5.8, null], "600 K": [0.06, 0.6, 5.8, null], "900 K": [0.059, 0.58, 5.7, null]}}, "fermi_level_above_the_conduction_band_bottom_eV": {"300 K": [-0.05, 0.02, 0.17, null], "600 K": [-0.16, -0.03, 0.15, null], "900 K": [-0.29, -0.1, 0.13, null]}, "conductivity_mass_in_electron_masses": {"300 K": [0.46, 0.46, 0.49, null], "600 K": [0.47, 0.48, 0.5, null], "900 K": [0.49, 0.49, 0.51, null]}, "seebeck_mass_in_electron_masses": {"300 K": [0.45, 0.45, 0.45, null], "600 K": [0.46, 0.46, 0.47, null], "900 K": [0.46, 0.46, 0.47, null]}, "highest_power_factor_over_relaxation_time_1e10_W_per_m_K2_s": {"300 K": 2.8, "600 K": 7.7, "900 K": 14}, "doping_at_that_power_factor_per_cm3": {"300 K": 3e+19, "600 K": 8e+19, "900 K": 2e+20}, "seebeck_coefficient_at_that_power_factor_microvolt_per_K": {"300 K": -131, "600 K": -130, "900 K": -130}, "gap_of_these_bands_eV": 9.05}, "structure": {"cell": {"a": 8.155, "b": 6.129, "c": 10.698}, "sites": [["Cs", "4c", 0.0149, 0.25, 0.1878], ["Cs", "4c", 0.3369, 0.25, 0.905], ["Be", "4c", 0.256, 0.25, 0.5838], ["F", "4c", 0.1947, 0.25, 0.4454], ["F", "4c", 0.4458, 0.25, 0.5918], ["F", "8d", 0.1872, 0.0425, 0.6494]], "relaxed_in": "r²SCAN", "starting_structure": "a calculated one from the Materials Project"}, "ground_state": {"method": "r²SCAN", "program": "dft", "energy_above_hull_meV_per_atom": 0, "magnetic_order": "none"}, "notes_on_the_results": {"notes": ["The bands are r²SCAN's, corrected by a fit to HSE06's own levels at 35 k-points. Near the edges the fit misses a point that is left out of it by about 2 meV, on average.", "The bands have a gap of 9.05 eV, against a gap of 7.86 eV in r²SCAN with spin–orbit coupling.", "Within 0.3 eV of their bottom, the conduction bands have minima at Γ (one valley). Near the valence band's top the fit misses one of HSE06's own levels by 49 meV.", "A null Seebeck coefficient at one doping is where the Fermi level would lie over 0.5 eV beyond the gap, which wasn't calculated.", "The remaining notes are on the crystal's structure and ground state.", "Learned potentials relaxed some other structures of this formula and put them higher, and DFT didn't calculate them, so one may still be lower."]}, "run_times": {"this_property": ["r²SCAN+SOC single point with band energies, 4 runs (28 atoms, 24 k-points): from 31 s (bands at 5 k-points) to 1.8 min (bands at 63 k-points) on 16 vCPUs (Intel Xeon), summing to 4.1 min.", "Gaussian-process model of a hybrid's correction to the bands, 3 runs: 1 s each on 4 vCPUs (Intel Xeon), summing to 3 s.", "HSE06+SOC single point with band energies, 4 runs (28 atoms, 8 k-points, light settings): from 2.4 min (bands at 6 k-points) to 4.1 min (bands at 9 k-points) on 32 vCPUs (Intel Xeon), summing to 13 min.", "BoltzTraP2, band interpolation and Boltzmann transport (28 atoms, 36 bands, 74 irreducible k-points): 5 s on 4 vCPUs (Intel Xeon).", "BoltzTraP2, band interpolation and search for valleys (28 atoms, 36 bands, 74 irreducible k-points): 2 s on 4 vCPUs (Intel Xeon).", "Together these used 7.9 vCPU-hours."]}}